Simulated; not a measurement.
{"formula": "ScMnCu4Al2", "space_group": "P4/mmm", "property": "magnetic ground state among collinear orders", "method": {"name": "r²SCAN", "program": "dft", "known_error": "On metals of V to Ni other than oxides and halides in our tests, it told rightly whether a magnet has a net moment or is an antiferromagnet in 82 of 96, made strong magnets' net moments 14% too large on average, and gave moments to 13 of 22 that have no magnetic order. Its competing phases and elements may have used any of our builds. Put on one zero, their energies agreed within 0.13 meV per atom in nine of ten, but about one magnetic run in fifty ended in another state."}, "notes": ["The moments are spins alone, and a site's is that within a sphere whose radius is about 0.4 of its atom's shortest bond.", "A label such as Al2 counts that element's sites, in the structure's order.", "Moments that are too large can reverse the polarisation's sign, as they do in iron.", "In our tests r²SCAN made most magnetic metals' net moments too large, a few by over half. A weak moment can be several times too large, and even a large one may not be real."], "caution": "Some of these results are doubtful; see the notes after them.", "structure": {"cell": {"a": 4.28, "c": 6.038}, "sites": [["Sc", "1a", 0, 0, 0], ["Mn", "1d", 0.5, 0.5, 0.5], ["Cu", "4i", 0, 0.5, 0.2635], ["Al", "1b", 0, 0, 0.5], ["Al", "1c", 0.5, 0.5, 0]], "relaxed_in": "r²SCAN", "starting_structure": "a calculated one from the Open Quantum Materials Database"}, "values": {"magnetic_order": "ferromagnetic", "kind_of_order_is_decided_in_this_method": true, "net_moment_μB_per_formula_unit": 3.69, "magnetisation_T": 0.39, "site_moments_μB": {"Sc": -0.04, "Mn": 3.78, "Al2": -0.04}, "spin_polarisation_at_fermi_level_percent": -5, "list_of_orders": [{"order": "parallel spins", "energy_meV_per_magnetic_atom": 0}, {"order": "spins opposed in none of the Mn–Mn pairs at 4.28 Å and 1/6 at 6.05 Å", "energy_meV_per_magnetic_atom": 17.5}, {"order": "spins opposed in none of the Mn–Mn pairs at 4.28 Å and 1/3 at 6.05 Å", "energy_meV_per_magnetic_atom": 64}, {"order": "spins opposed in all of the Mn–Mn pairs at 4.28 Å and none at 6.05 Å", "energy_meV_per_magnetic_atom": 75}]}, "ground_state": {"method": "r²SCAN", "program": "dft", "energy_above_hull_meV_per_atom": 41}, "notes_on_the_results": {"notes": ["By their coarse meshes of k-points, the list's energies can be several meV off.", "The polarisation is averaged over about 0.1 eV, and is negative since it favours the minority spin.", "This is the lowest state found from seven collinear starts. The list's distances and energies, per Mn, are from rougher runs with fewer k-points, on the structure relaxed from parallel spins. With the full k-points, and relaxed only where that promised a gain, the best other state lies 13.5 meV per Mn higher. The best other state turns over less often than the simplest orders do, as with two layers up and two down, or unevenly, as with one spin in four. Against parallel spins, the lowest of the simplest lies at +56 meV per Mn with the full k-points. The list leaves out further states, from +119 up."]}}